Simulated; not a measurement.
{"material": "amorphous Ti₀.₆Al₀.₄O₁.₁N₀.₄₇ on Si", "family": "amorphous insulators on silicon, germanium and other cubic channels", "design": {"channel": "Si", "host": "Ti", "guest": "Al", "share": 0.4, "nitrogen": 0.3}, "what": "one periodic stack of amorphous Ti₀.₆Al₀.₄O₁.₁N₀.₄₇ and Si(001), with two interfaces", "formula": "Al20Ti30N28O64Si88", "method": "A stack is periodic, with two abrupt interfaces on Si(001), and has no native oxide, interlayer, hydrogen or fixed charge. The insulator has just enough extra anions to take the electrons of the faces' cut bonds. The insulator was melted and quenched between the faces by the learned potential PET-MAD, with every mass set to 25 u, under restraints that keep the channel whole, its back bonds free of anions, the anions apart and the film unpolarised. Then r²SCAN relaxed it for up to about eight steps at one k-point, with the channel's inner planes held, and lined up the two sides by the potentials at their atoms. The insulator's edges are medians over 6 cells of the glass alone, which PET-MAD quenched and r²SCAN relaxed. They are from PBE0 with 1/ε∞ of exact exchange, in one snapshot of PET-MAD's zero-point and 300 K vibrations. The channel's edges are HSE06's at r²SCAN's lattice, with the valence edge raised as spin–orbit coupling raises r²SCAN's. The code is our DFT code, but for the channel's lattice and spin–orbit shift and the glass's ε∞, which are VASP's.", "check_against_measurements": {"summary": "This method failed its check, against internal photoemission from one group on 12 channels and photoemission from seven groups on silicon. Between channels, a change in the insulator's conduction edge over the channel's valence edge was 0.68 eV off (root mean square), where 0.5 was allowed and predicting no change gives 0.70. A change of insulator was 0.69 eV off for electrons, against 0.64, and 0.87 for holes, against 0.92. Without silica, both were about twice as far off as predicting no change. Against internal photoemission, the conduction edges of insulators other than silica lay 0.5 eV too low on silicon, on average, and 0.5 eV too high on germanium. Barriers for holes were 0.7 eV too high on average, and Al₂O₃'s and HfO₂'s on silicon 0.9 to 2.3 eV too high. Nine of the alloy channels weren't compared, SiGe among them. The channel's gap, which the barrier for electrons subtracts, is unchecked, as are the density, the permittivity and the bonds.", "properties": {}}, "caveats": ["The potential feels no long-range field, and it sets where the ions near the interface end up, and so the interface's dipole. Melting eight pairs again in r²SCAN moved their mean barriers by up to 0.7 eV, and the standard errors leave that out.", "A stack has a gap if r²SCAN gives it over 0.3 eV at its one k-point. The others are averaged in, and the mean is unsound if they are the majority.", "By our own rule, a cell is partly crystallised if its cations' strongest Bragg peak is over half a perfect crystal's. Glassy ones have 0.15 to 0.4 of it, and some lie between.", "The hybrid's gaps of these glasses can miss those of real films by about 2 eV either way. Silica's is 9.9 eV against a measured 8.9 (Afanas'ev and Stesmans, 2000)."], "against_photoemission": "This very pair wasn't compared. In the check's TiO₂ on Si, the barrier for holes is 1.13 eV above one group's measured value. Nitrogen moves the valence edge, and this design may miss by another amount.", "this_stack": {"electron_barrier_ev": null, "hole_barrier_ev": null, "r2scan_gap_at_one_k_point_ev": 0.169}, "mean_of_all_stacks": {"electron_barrier_ev": null, "hole_barrier_ev": null, "percent_with_a_gap": 10.0}, "partly_crystallised": false, "strongest_bragg_peak_of_the_cations": 0.183, "mean_atom_of_the_channel_faces": {"bonds_to_insulator_anions": 2.0, "bonds_to_insulator_cations": 0.188, "bonds_along_the_face": 0.0, "share_with_under_four_bonds": 0.0}, "largest_force_left_ev_angstrom": 0.111, "quench_ps": 14.1, "structure_from_learned_potential": {"lattice_angstrom": [[10.88, 0.0, 0.0], [0.0, 10.88, 0.0], [0.0, 0.0, 30.671]], "sites_fractional": [["Si", 0.0227, 0.02, 0.444], ["Si", 0.23, 0.2291, 0.4472], ["Si", 0.0128, 0.5178, 0.4435], ["Si", 0.2253, 0.7158, 0.4419], ["Si", 0.5162, 0.0166, 0.4427], ["Si", 0.7217, 0.2263, 0.4441], ["Si", 0.5099, 0.5112, 0.4486], ["Si", 0.7191, 0.728, 0.4469], ["Si", 0.125, 0.3739, 0.4014], ["Si", 0.3722, 0.1263, 0.4006], ["Si", 0.1276, 0.8746, 0.4001], ["Si", 0.3724, 0.6129, 0.3996], ["Si", 0.6201, 0.3754, 0.4013], ["Si", 0.8757, 0.1263, 0.401], ["Si", 0.6227, 0.8721, 0.3999], ["Si", 0.87, 0.6283, 0.4011], ["Si", 0.9986, 0.2512, 0.3559], ["Si", 0.2515, 0.9986, 0.3552], ["Si", 0.9972, 0.7519, 0.356], ["Si", 0.2483, 0.4939, 0.3546], ["Si", 0.4975, 0.2513, 0.3557], ["Si", 0.7512, 0.9983, 0.3561], ["Si", 0.4958, 0.7469, 0.356], ["Si", 0.7491, 0.4986, 0.3563], ["Si", 0.125, 0.125, 0.3104], ["Si", 0.375, 0.375, 0.3104], ["Si", 0.125, 0.625, 0.3104], ["Si", 0.375, 0.875, 0.3104], ["Si", 0.625, 0.125, 0.3104], ["Si", 0.875, 0.375, 0.3104], ["Si", 0.625, 0.625, 0.3104], ["Si", 0.875, 0.875, 0.3104], ["Si", 0.0, 0.0, 0.266], ["Si", 0.25, 0.25, 0.266], ["Si", 0.0, 0.5, 0.266], ["Si", 0.25, 0.75, 0.266], ["Si", 0.5, 0.0, 0.266], ["Si", 0.75, 0.25, 0.266], ["Si", 0.5, 0.5, 0.266], ["Si", 0.75, 0.75, 0.266], ["Si", 0.125, 0.375, 0.2217], ["Si", 0.375, 0.125, 0.2217], ["Si", 0.125, 0.875, 0.2217], ["Si", 0.375, 0.625, 0.2217], ["Si", 0.625, 0.375, 0.2217], ["Si", 0.875, 0.125, 0.2217], ["Si", 0.625, 0.875, 0.2217], ["Si", 0.875, 0.625, 0.2217], ["Si", 0.0, 0.25, 0.1774], ["Si", 0.25, 0.0, 0.1774], ["Si", 0.0, 0.75, 0.1774], ["Si", 0.25, 0.5, 0.1774], ["Si", 0.5, 0.25, 0.1774], ["Si", 0.75, 0.0, 0.1774], ["Si", 0.5, 0.75, 0.1774], ["Si", 0.75, 0.5, 0.1774], ["Si", 0.125, 0.125, 0.133], ["Si", 0.375, 0.375, 0.133], ["Si", 0.125, 0.625, 0.133], ["Si", 0.375, 0.875, 0.133], ["Si", 0.625, 0.125, 0.133], ["Si", 0.875, 0.375, 0.133], ["Si", 0.625, 0.625, 0.133], ["Si", 0.875, 0.875, 0.133], ["Si", 0.9995, 0.0004, 0.0875], ["Si", 0.2518, 0.2538, 0.0891], ["Si", 0.9994, 0.4972, 0.0892], ["Si", 0.2555, 0.7479, 0.0884], ["Si", 0.4996, 0.9982, 0.088], ["Si", 0.7532, 0.2517, 0.0851], ["Si", 0.5046, 0.4949, 0.0857], ["Si", 0.7504, 0.7484, 0.0881], ["Si", 0.1289, 0.3804, 0.0447], ["Si", 0.3791, 0.133, 0.045], ["Si", 0.1333, 0.8775, 0.0457], ["Si", 0.3769, 0.6214, 0.0424], ["Si", 0.6379, 0.382, 0.0368], ["Si", 0.8807, 0.125, 0.0393], ["Si", 0.6189, 0.8651, 0.0432], ["Si", 0.879, 0.6226, 0.0447], ["Si", 0.0376, 0.2343, 0.9982], ["Si", 0.2396, 0.0224, 0.0017], ["Si", 0.0189, 0.7378, 0.0045], ["Si", 0.2259, 0.5275, 0.9975], ["Si", 0.5236, 0.2313, 0.9972], ["Si", 0.7285, 0.0073, 0.001], ["Si", 0.5144, 0.7211, 0.9947], ["Si", 0.7508, 0.535, 0.9896], ["Al", 0.4078, 0.3729, 0.9236], ["O", 0.2591, 0.8778, 0.5571], ["N", 0.6781, 0.1153, 0.872], ["O", 0.1787, 0.0166, 0.8709], ["O", 0.3053, 0.7611, 0.4836], ["Ti", 0.8979, 0.5539, 0.8833], ["N", 0.697, 0.6881, 0.5932], ["O", 0.9718, 0.7924, 0.5554], ["N", 0.4436, 0.473, 0.677], ["O", 0.2932, 0.9622, 0.6801], ["O", 0.3731, 0.7301, 0.7343], ["Al", 0.9036, 0.1056, 0.718], ["Al", 0.6854, 0.2289, 0.8258], ["O", 0.9268, 0.5021, 0.5707], ["O", 0.1002, 0.2862, 0.564], ["N", 0.1229, 0.1252, 0.4683], ["O", 0.4952, 0.9434, 0.5786], ["O", 0.9487, 0.4526, 0.8186], ["Ti", 0.4685, 0.1146, 0.5842], ["N", 0.5301, 0.2189, 0.5437], ["Ti", 0.5902, 0.0781, 0.9222], ["N", 0.7096, 0.5902, 0.6727], ["O", 0.4836, 0.9436, 0.8935], ["O", 0.5096, 0.4919, 0.9056], ["O", 0.8071, 0.0036, 0.7448], ["N", 0.6092, 0.6236, 0.4644], ["O", 0.0565, 0.0398, 0.5552], ["Ti", 0.8462, 0.8258, 0.7715], ["O", 0.9543, 0.9373, 0.4796], ["O", 0.4556, 0.451, 0.4931], ["Al", 0.2256, 0.1684, 0.8649], ["Ti", 0.502, 0.3561, 0.6401], ["O", 0.2959, 0.4208, 0.7577], ["O", 0.2489, 0.958, 0.7829], ["Ti", 0.1091, 0.9218, 0.7599], ["N", 0.7254, 0.9688, 0.9467], ["O", 0.155, 0.6149, 0.5855], ["N", 0.8049, 0.5248, 0.9351], ["O", 0.6429, 0.1269, 0.6085], ["O", 0.2251, 0.7862, 0.8948], ["N", 0.5564, 0.7025, 0.8267], ["Al", 0.2729, 0.266, 0.771], ["O", 0.868, 0.6775, 0.7913], ["N", 0.635, 0.318, 0.6907], ["O", 0.6269, 0.4189, 0.6084], ["Ti", 0.2381, 0.5192, 0.6229], ["Al", 0.8598, 0.8905, 0.5212], ["O", 0.2811, 0.2906, 0.8988], ["Al", 0.7912, 0.2771, 0.6734], ["N", 0.1239, 0.3936, 0.6395], ["O", 0.3007, 0.9725, 0.9579], ["O", 0.0489, 0.034, 0.716], ["Ti", 0.6418, 0.5954, 0.9117], ["O", 0.6855, 0.8788, 0.643], ["Al", 0.4093, 0.3383, 0.5297], ["O", 0.6203, 0.1137, 0.9933], ["O", 0.7412, 0.5532, 0.8558], ["Ti", 0.8337, 0.8498, 0.9235], ["N", 0.5037, 0.9287, 0.7931], ["O", 0.2908, 0.139, 0.5676], ["Ti", 0.5898, 0.8557, 0.8501], ["N", 0.5216, 0.5618, 0.7563], ["Al", 0.1375, 0.0013, 0.6687], ["N", 0.1223, 0.64, 0.977], ["Ti", 0.1545, 0.1596, 0.5305], ["Ti", 0.6519, 0.657, 0.5263], ["N", 0.4976, 0.2379, 0.9424], ["Ti", 0.1042, 0.8934, 0.5746], ["O", 0.8798, 0.3824, 0.6433], ["O", 0.0977, 0.884, 0.6332], ["O", 0.7387, 0.9116, 0.818], ["O", 0.8178, 0.1155, 0.6672], ["O", 0.7194, 0.5039, 0.5382], ["Al", 0.6798, 0.036, 0.6547], ["O", 0.4385, 0.758, 0.9511], ["Ti", 0.0673, 0.892, 0.8646], ["Al", 0.3548, 0.8659, 0.9212], ["O", 0.3252, 0.1768, 0.8195], ["O", 0.9466, 0.4493, 0.4836], ["N", 0.928, 0.966, 0.8894], ["Ti", 0.1233, 0.6572, 0.9142], ["Ti", 0.2358, 0.2476, 0.6154], ["O", 0.7575, 0.2754, 0.4932], ["Ti", 0.0362, 0.6711, 0.6908], ["O", 0.2786, 0.4547, 0.9533], ["N", 0.2266, 0.6213, 0.6745], ["Ti", 0.5536, 0.2034, 0.7305], ["N", 0.4029, 0.1956, 0.64], ["Al", 0.9803, 0.3594, 0.5954], ["O", 0.1171, 0.6204, 0.4591], ["Al", 0.0043, 0.3959, 0.6861], ["Ti", 0.7531, 0.5321, 0.6057], ["Ti", 0.9967, 0.2892, 0.8159], ["O", 0.623, 0.1165, 0.4555], ["O", 0.4978, 0.7268, 0.5485], ["N", 0.9767, 0.7148, 0.8912], ["N", 0.9965, 0.8959, 0.8046], ["Ti", 0.6259, 0.4947, 0.7108], ["O", 0.0275, 0.3068, 0.9525], ["Ti", 0.5551, 0.8002, 0.6056], ["Al", 0.3814, 0.0465, 0.788], ["O", 0.1392, 0.8027, 0.7182], ["Al", 0.9955, 0.6466, 0.5836], ["O", 0.1342, 0.1225, 0.9882], ["O", 0.6281, 0.1455, 0.7796], ["O", 0.849, 0.2843, 0.5657], ["O", 0.6681, 0.8117, 0.7449], ["Al", 0.8373, 0.4024, 0.5213], ["N", 0.8545, 0.1936, 0.817], ["O", 0.4333, 0.7654, 0.6435], ["O", 0.8965, 0.778, 0.712], ["N", 0.38, 0.1646, 0.7391], ["O", 0.4569, 0.9625, 0.4876], ["O", 0.6934, 0.7691, 0.8957], ["Al", 0.1317, 0.3548, 0.9131], ["O", 0.2836, 0.2726, 0.4965], ["N", 0.7573, 0.7721, 0.4999], ["N", 0.9993, 0.5289, 0.7218], ["Ti", 0.6306, 0.5211, 0.8077], ["O", 0.7766, 0.0255, 0.54], ["O", 0.0756, 0.4989, 0.895], ["N", 0.6294, 0.6283, 0.9752], ["Al", 0.6449, 0.9804, 0.7588], ["Al", 0.3984, 0.0814, 0.686], ["O", 0.5997, 0.3646, 0.822], ["O", 0.3488, 0.3945, 0.5873], ["O", 0.1408, 0.1445, 0.6444], ["Ti", 0.301, 0.7753, 0.6837], ["Ti", 0.5212, 0.7538, 0.7695], ["O", 0.9248, 0.8148, 0.9727], ["Ti", 0.7153, 0.1733, 0.5514], ["O", 0.7441, 0.4827, 0.7614], ["O", 0.1126, 0.2487, 0.7758], ["Ti", 0.7878, 0.7367, 0.6627], ["Ti", 0.8273, 0.0422, 0.8469], ["O", 0.9177, 0.2714, 0.7139], ["N", 0.9316, 0.6632, 0.6388], ["Ti", 0.3625, 0.54, 0.7252], ["Al", 0.9005, 0.5311, 0.7703], ["O", 0.0841, 0.2567, 0.8658], ["Ti", 0.3928, 0.8451, 0.5237], ["N", 0.5696, 0.052, 0.7011]]}, "structure_after_r2scan": {"lattice_angstrom": [[10.88, 0.0, 0.0], [0.0, 10.88, 0.0], [0.0, 0.0, 30.671]], "sites_fractional": [["Si", 0.0246, 0.0214, 0.4441], ["Si", 0.2318, 0.232, 0.446], ["Si", 0.0145, 0.5185, 0.4429], ["Si", 0.2256, 0.7162, 0.4412], ["Si", 0.517, 0.0178, 0.4422], ["Si", 0.7226, 0.2255, 0.4435], ["Si", 0.5111, 0.5132, 0.448], ["Si", 0.7214, 0.73, 0.4452], ["Si", 0.1261, 0.3755, 0.401], ["Si", 0.3734, 0.1274, 0.4005], ["Si", 0.1289, 0.8762, 0.4004], ["Si", 0.373, 0.6144, 0.3993], ["Si", 0.6214, 0.3759, 0.4016], ["Si", 0.8771, 0.1265, 0.4012], ["Si", 0.6225, 0.8734, 0.3996], ["Si", 0.8717, 0.6288, 0.4009], ["Si", 0.9995, 0.2514, 0.3556], ["Si", 0.2522, 0.9992, 0.355], ["Si", 0.9987, 0.7527, 0.3558], ["Si", 0.2491, 0.495, 0.3541], ["Si", 0.4988, 0.2519, 0.3554], ["Si", 0.7516, 0.9994, 0.3558], ["Si", 0.4964, 0.7474, 0.3554], ["Si", 0.75, 0.4993, 0.356], ["Si", 0.125, 0.125, 0.3104], ["Si", 0.375, 0.375, 0.3104], ["Si", 0.125, 0.625, 0.3104], ["Si", 0.375, 0.875, 0.3104], ["Si", 0.625, 0.125, 0.3104], ["Si", 0.875, 0.375, 0.3104], ["Si", 0.625, 0.625, 0.3104], ["Si", 0.875, 0.875, 0.3104], ["Si", 0.0, 0.0, 0.266], ["Si", 0.25, 0.25, 0.266], ["Si", 0.0, 0.5, 0.266], ["Si", 0.25, 0.75, 0.266], ["Si", 0.5, 0.0, 0.266], ["Si", 0.75, 0.25, 0.266], ["Si", 0.5, 0.5, 0.266], ["Si", 0.75, 0.75, 0.266], ["Si", 0.125, 0.375, 0.2217], ["Si", 0.375, 0.125, 0.2217], ["Si", 0.125, 0.875, 0.2217], ["Si", 0.375, 0.625, 0.2217], ["Si", 0.625, 0.375, 0.2217], ["Si", 0.875, 0.125, 0.2217], ["Si", 0.625, 0.875, 0.2217], ["Si", 0.875, 0.625, 0.2217], ["Si", 0.0, 0.25, 0.1774], ["Si", 0.25, 0.0, 0.1774], ["Si", 0.0, 0.75, 0.1774], ["Si", 0.25, 0.5, 0.1774], ["Si", 0.5, 0.25, 0.1774], ["Si", 0.75, 0.0, 0.1774], ["Si", 0.5, 0.75, 0.1774], ["Si", 0.75, 0.5, 0.1774], ["Si", 0.125, 0.125, 0.133], ["Si", 0.375, 0.375, 0.133], ["Si", 0.125, 0.625, 0.133], ["Si", 0.375, 0.875, 0.133], ["Si", 0.625, 0.125, 0.133], ["Si", 0.875, 0.375, 0.133], ["Si", 0.625, 0.625, 0.133], ["Si", 0.875, 0.875, 0.133], ["Si", 0.9967, 0.0028, 0.0876], ["Si", 0.2499, 0.2551, 0.0899], ["Si", 0.9973, 0.4988, 0.0897], ["Si", 0.2527, 0.7497, 0.0888], ["Si", 0.5025, 0.9962, 0.0878], ["Si", 0.7523, 0.2509, 0.0855], ["Si", 0.5016, 0.4973, 0.0864], ["Si", 0.7469, 0.7513, 0.0873], ["Si", 0.1256, 0.3817, 0.0456], ["Si", 0.3759, 0.1298, 0.0477], ["Si", 0.1301, 0.8801, 0.0464], ["Si", 0.372, 0.6224, 0.0426], ["Si", 0.6341, 0.3818, 0.0386], ["Si", 0.878, 0.1269, 0.0381], ["Si", 0.6214, 0.8693, 0.0388], ["Si", 0.8744, 0.6223, 0.0453], ["Si", 0.0358, 0.2367, 0.9994], ["Si", 0.2367, 0.0248, 0.0033], ["Si", 0.0118, 0.7423, 0.0068], ["Si", 0.2167, 0.5309, 0.9987], ["Si", 0.5155, 0.232, 0.0021], ["Si", 0.7302, 0.0163, 0.9948], ["Si", 0.5074, 0.7219, 0.9949], ["Si", 0.7422, 0.5327, 0.9921], ["Al", 0.3979, 0.3785, 0.9257], ["O", 0.2627, 0.8831, 0.5569], ["N", 0.629, 0.1513, 0.8767], ["O", 0.1738, 0.0296, 0.868], ["O", 0.3063, 0.7596, 0.4837], ["Ti", 0.885, 0.5462, 0.886], ["N", 0.7052, 0.6888, 0.5936], ["O", 0.9717, 0.7936, 0.5549], ["N", 0.4445, 0.4791, 0.6772], ["O", 0.2901, 0.9659, 0.6792], ["O", 0.3796, 0.7416, 0.733], ["Al", 0.9056, 0.106, 0.7194], ["Al", 0.6703, 0.2437, 0.8288], ["O", 0.9297, 0.5039, 0.5707], ["O", 0.1024, 0.2905, 0.5639], ["N", 0.1245, 0.1294, 0.4678], ["O", 0.4995, 0.9468, 0.5802], ["O", 0.942, 0.4486, 0.8188], ["Ti", 0.4696, 0.1186, 0.5837], ["N", 0.5317, 0.223, 0.5436], ["Ti", 0.5615, 0.0943, 0.9251], ["N", 0.7134, 0.5925, 0.6727], ["O", 0.4693, 0.9424, 0.8951], ["O", 0.5005, 0.4943, 0.9072], ["O", 0.8192, 0.0133, 0.7537], ["N", 0.6113, 0.6261, 0.4635], ["O", 0.0603, 0.045, 0.5546], ["Ti", 0.8595, 0.8231, 0.767], ["O", 0.9605, 0.9395, 0.481], ["O", 0.4581, 0.4564, 0.4935], ["Al", 0.2215, 0.1814, 0.8634], ["Ti", 0.4963, 0.3638, 0.6381], ["O", 0.2923, 0.4252, 0.7557], ["O", 0.2581, 0.9589, 0.7823], ["Ti", 0.1195, 0.9229, 0.7581], ["N", 0.7327, 0.9976, 0.9376], ["O", 0.1589, 0.6191, 0.585], ["N", 0.7931, 0.5174, 0.9371], ["O", 0.6464, 0.1299, 0.6075], ["O", 0.2085, 0.7941, 0.8953], ["N", 0.5484, 0.7102, 0.828], ["Al", 0.2674, 0.2708, 0.7704], ["O", 0.8696, 0.6786, 0.7913], ["N", 0.6343, 0.3217, 0.6917], ["O", 0.6253, 0.422, 0.608], ["Ti", 0.2386, 0.5231, 0.6226], ["Al", 0.8609, 0.8899, 0.5203], ["O", 0.2779, 0.3005, 0.8972], ["Al", 0.79, 0.2769, 0.6743], ["N", 0.1241, 0.3981, 0.6395], ["O", 0.2983, 0.9738, 0.9593], ["O", 0.0491, 0.0337, 0.7146], ["Ti", 0.6321, 0.5958, 0.9139], ["O", 0.6869, 0.879, 0.6431], ["Al", 0.4111, 0.3409, 0.5283], ["O", 0.6128, 0.1153, 0.9917], ["O", 0.7331, 0.5589, 0.8573], ["Ti", 0.8381, 0.846, 0.9228], ["N", 0.5067, 0.9397, 0.7967], ["O", 0.2945, 0.1452, 0.5667], ["Ti", 0.5828, 0.8604, 0.8568], ["N", 0.5224, 0.5725, 0.7552], ["Al", 0.1351, 0.0049, 0.6667], ["N", 0.1139, 0.6449, 0.9781], ["Ti", 0.1565, 0.1642, 0.5291], ["Ti", 0.6536, 0.6578, 0.524], ["N", 0.476, 0.2441, 0.9486], ["Ti", 0.1053, 0.8969, 0.5724], ["O", 0.8807, 0.3799, 0.6435], ["O", 0.0951, 0.8897, 0.6308], ["O", 0.7273, 0.9477, 0.8332], ["O", 0.8138, 0.1135, 0.6704], ["O", 0.7223, 0.5039, 0.5378], ["Al", 0.6777, 0.0369, 0.6539], ["O", 0.4294, 0.7527, 0.9506], ["Ti", 0.0721, 0.9011, 0.8623], ["Al", 0.3432, 0.8633, 0.923], ["O", 0.3233, 0.1863, 0.8188], ["O", 0.9487, 0.4507, 0.4835], ["N", 0.9304, 0.9585, 0.8889], ["Ti", 0.107, 0.6603, 0.9158], ["Ti", 0.2354, 0.2518, 0.6142], ["O", 0.7592, 0.2749, 0.493], ["Ti", 0.0408, 0.6692, 0.6905], ["O", 0.2623, 0.4571, 0.9531], ["N", 0.2286, 0.6234, 0.6747], ["Ti", 0.5541, 0.1998, 0.7291], ["N", 0.4, 0.2029, 0.6388], ["Al", 0.982, 0.3615, 0.5951], ["O", 0.1177, 0.6219, 0.4592], ["Al", 0.0039, 0.3959, 0.6862], ["Ti", 0.755, 0.5299, 0.6031], ["Ti", 0.9867, 0.2866, 0.8198], ["O", 0.6244, 0.1162, 0.4564], ["O", 0.5032, 0.7302, 0.5485], ["N", 0.9553, 0.7083, 0.8953], ["N", 0.0122, 0.8819, 0.8017], ["Ti", 0.6276, 0.4978, 0.7109], ["O", 0.0237, 0.3093, 0.9535], ["Ti", 0.558, 0.8026, 0.605], ["Al", 0.3834, 0.0555, 0.7886], ["O", 0.1418, 0.8028, 0.7159], ["Al", 0.9995, 0.6483, 0.5823], ["O", 0.134, 0.1265, 0.9886], ["O", 0.6314, 0.1563, 0.7808], ["O", 0.8506, 0.2865, 0.5653], ["O", 0.6821, 0.8267, 0.7564], ["Al", 0.8392, 0.4017, 0.5201], ["N", 0.8381, 0.2016, 0.8345], ["O", 0.4353, 0.766, 0.6423], ["O", 0.8982, 0.7805, 0.7099], ["N", 0.3776, 0.1701, 0.7385], ["O", 0.4583, 0.9641, 0.4878], ["O", 0.6834, 0.7719, 0.8993], ["Al", 0.1318, 0.3638, 0.9162], ["O", 0.2852, 0.2762, 0.4957], ["N", 0.7583, 0.7736, 0.4986], ["N", 0.9976, 0.5303, 0.722], ["Ti", 0.6247, 0.5326, 0.8069], ["O", 0.7802, 0.0258, 0.5402], ["O", 0.0667, 0.5028, 0.8958], ["N", 0.6235, 0.6277, 0.9768], ["Al", 0.6688, 0.991, 0.7783], ["Al", 0.3929, 0.0884, 0.6848], ["O", 0.5869, 0.3791, 0.8207], ["O", 0.3523, 0.4009, 0.5883], ["O", 0.1412, 0.1494, 0.6436], ["Ti", 0.305, 0.7799, 0.6828], ["Ti", 0.5213, 0.7744, 0.7727], ["O", 0.9191, 0.8218, 0.974], ["Ti", 0.7186, 0.1738, 0.5506], ["O", 0.7416, 0.4874, 0.7619], ["O", 0.1066, 0.2468, 0.7794], ["Ti", 0.7922, 0.7344, 0.6577], ["Ti", 0.7966, 0.0694, 0.8732], ["O", 0.9174, 0.2723, 0.7149], ["N", 0.941, 0.6623, 0.6384], ["Ti", 0.3645, 0.5465, 0.7254], ["Al", 0.8986, 0.5314, 0.771], ["O", 0.0784, 0.2656, 0.8683], ["Ti", 0.3942, 0.8446, 0.5226], ["N", 0.5607, 0.0609, 0.6961]]}, "definitions": "The barrier for holes is the channel's valence edge less the insulator's, and that for electrons is the insulator's conduction edge less the channel's. By our own rule, the glass's valence edge passes over one filled level for every 20 anions, which in oxides usually puts it 0.2 to 0.7 eV under the highest, and with nitrogen can put it further. Its conduction edge passes over up to as many empty levels that are spread over fewer than ten atoms.", "notes_on_the_results": {"why_null": "Most of this design's stacks have no gap, so charge can cross their interfaces and pin the line-up. The mean barriers are left null, as are those of each stack with no gap."}, "run_times": ["r²SCAN and HSE06 on the channel's crystal in our DFT code (8 atoms): 26 s on 16 vCPUs (Intel Xeon).", "melt, quench and vibrations of the glass with PET-MAD, 6 runs (115 atoms): 2,040 to 2,178 s each on 4 vCPUs (AMD EPYC).", "r²SCAN relaxation of the glass in our DFT code, 6 runs (115 atoms): 214 to 501 s each on 16 vCPUs (AMD EPYC, Intel Xeon).", "levels of the glass in our DFT code, once with HSE06 and twice with dielectric-dependent PBE0, 6 runs (115 atoms): 278 to 1,029 s each on 16 vCPUs (AMD EPYC, Intel Xeon).", "melt and quench of the insulator on the channel with PET-MAD, 10 runs (230 atoms): 605 to 1,536 s each on 16 vCPUs (AMD EPYC, Intel Xeon).", "r²SCAN relaxation of the stack in our DFT code, 10 runs (230 atoms): 121 to 441 s each on 16 vCPUs (AMD EPYC, Intel Xeon)."]}